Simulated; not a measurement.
{"material": "amorphous Ta₆₀Al₂₄Ge₁₆ oxide", "family": "optical oxide films and glasses", "design": {"base": "Ta", "second": "Al", "second_percent": 24, "third": "Ge", "third_percent": 16, "fourth": null, "fourth_percent": 0}, "nominal_atomic_percent": {"Al": 7.55, "Ge": 5.03, "O": 68.55, "Ta": 18.87}, "method": "One cell of this glass, which learned potentials quenched from the melt and DFT then relaxed. One cell's values scatter about the glass's. Springs kept the hot anions from pairing. So fast a quench leaves more disorder than a real glass has, and the composition may really crystallise or unmix. VASP then calculated the cells in r²SCAN+rVV10 at one k-point, without spin. A learned potential proposes how the ions follow a strain or a field, and directions in which it slides are pinned. That can leave one cell's modulus a fifth too high. The moduli are Voigt's averages, an upper bound. Neighbours are counted within 1.32 times the cation's usual distance to its three nearest anions, and their means are over the cations. The mean bond length averages each kind of bond's median. The formation energy is from the elements' crystals and molecules, with no correction. The electrons' responses are plain r²SCAN's. The spectrum is of independent electrons on a finer mesh, with the empty bands raised by HSE06's shift. Tauc's line is fitted where α is 30,000 to 200,000 per cm, and no gap is given where it ends well below the cells' lowest transitions. The index is at 633 nm, from ε∞ in a finite field, with that spectrum's dispersion.", "check_against_measurements": {"summary": "Against measurements on dense films and bulk glasses of oxides and oxynitrides, this method's mean error, and its root-mean-square error in a change, were: density 1% low and 5% (45 cases); Young's modulus 18% low and 21% (29 cases); index 1% high and 3% (34 cases); dielectric constant κ 3% low and 37% (76 cases); Tauc gap 13% low and 23% (31 cases, and 1 with no value). Over amorphous materials of all sorts, they were 1% high and 2% for 50 bond lengths, and 1% high and 13% for 53 coordination numbers. No formation energy or thermal conductivity was compared.", "properties": {"density": {"bar": "met", "least_change_taken_as_resolved": "12%"}, "Young's modulus": {"bar": "missed, with an error in a change of 21% (23% among films), against a bar of 11% and 64% for predicting no change", "least_change_taken_as_resolved": "26%"}, "refractive index": {"bar": "missed, with an error in a change of 4.1% among films, against a bar of 3.5% and 19% for predicting no change", "least_change_taken_as_resolved": "7%"}, "dielectric constant κ": {"bar": "missed, with an error in a change of 37% (45% among films), against a bar of 15% and 90% for predicting no change", "least_change_taken_as_resolved": "57%"}, "Tauc gap": {"bar": "missed, with an error in a change of 23%, against a bar of 9% and 39% for predicting no change", "least_change_taken_as_resolved": "26%"}, "mean bond length": {"bar": "missed, with an error in a change of 2.7% among films, against a bar of 2% and 22% for predicting no change", "least_change_taken_as_resolved": "4%"}, "mean coordination number": {"bar": "missed, with an error in a change of 13% (15% among films), against a bar of 10% and 69% for predicting no change", "least_change_taken_as_resolved": "17%"}}}, "atoms_in_the_cell": {"Al": 8, "Ge": 5, "O": 67, "Ta": 18}, "density_g_per_cm3": 6.375, "youngs_modulus_gpa": 115.508, "mean_coordination": 5.258, "mean_bond_length_angstrom": 1.902, "formation_energy_ev_per_atom": -2.875, "static_dielectric_constant": 19.71, "refractive_index": 1.977, "tauc_gap_ev": 4.639, "bulk_modulus_gpa": 103.054, "shear_modulus_gpa": 43.98, "electronic_dielectric_constant": 3.772, "hse06_gap_between_levels_at_gamma_ev": 4.859, "failures": [], "structure_from_the_learned_potential": {"cubic_cell_side_angstrom": 10.889, "positions_angstrom": {"Al": [[4.42, 2.175, 0.746], [1.53, 7.728, 6.604], [4.76, 2.029, 4.903], [10.09, 7.889, 7.994], [8.183, 10.428, 9.377], [6.463, 4.224, 1.481], [7.314, 1.365, 2.222], [0.097, 6.12, 5.031]], "Ge": [[5.991, 4.368, 9.113], [10.436, 1.192, 1.062], [0.147, 2.98, 5.697], [2.828, 4.415, 4.895], [8.847, 5.64, 2.441]], "O": [[9.732, 8.02, 1.276], [9.919, 10.399, 4.858], [6.214, 0.054, 1.966], [3.901, 7.901, 8.927], [6.019, 9.757, 5.391], [7.87, 2.846, 6.548], [3.654, 0.911, 1.661], [7.142, 5.325, 8.201], [1.312, 7.052, 2.068], [5.518, 1.47, 6.394], [7.527, 6.791, 2.409], [0.386, 1.195, 2.593], [9.481, 5.527, 0.784], [6.247, 2.71, 8.804], [4.447, 5.026, 8.682], [4.186, 8.82, 3.778], [3.714, 3.761, 0.716], [10.035, 5.898, 3.629], [8.167, 8.348, 5.621], [3.299, 2.828, 5.302], [4.37, 0.433, 4.143], [8.642, 1.283, 9.017], [6.456, 10.766, 8.758], [5.847, 8.486, 1.866], [3.968, 10.604, 7.348], [6.774, 4.755, 10.679], [4.319, 1.501, 9.987], [2.193, 9.955, 4.789], [8.768, 1.49, 1.318], [5.295, 5.297, 2.189], [7.879, 4.147, 2.663], [3.506, 6.705, 2.965], [10.846, 10.628, 0.145], [2.564, 10.189, 9.604], [8.1, 9.507, 3.064], [5.713, 7.267, 7.153], [5.959, 3.19, 4.359], [7.613, 7.307, 10.648], [3.059, 9.135, 1.614], [10.634, 6.988, 6.509], [7.908, 9.958, 0.124], [7.662, 1.214, 4.003], [7.883, 5.221, 5.412], [0.44, 0.897, 8.578], [10.705, 3.163, 7.385], [1.285, 8.168, 10.465], [9.201, 4.137, 9.412], [6.093, 6.919, 4.693], [0.962, 1.521, 5.31], [6.076, 2.52, 1.432], [3.336, 8.221, 6.321], [0.026, 2.427, 10.768], [9.584, 9.475, 8.842], [2.501, 4.408, 3.179], [8.048, 0.164, 6.609], [0.791, 8.863, 7.77], [8.447, 7.191, 7.959], [1.036, 4.551, 5.396], [10.238, 6.783, 9.526], [1.462, 7.254, 4.794], [1.329, 5.231, 0.451], [3.841, 5.505, 5.786], [2.089, 6.393, 7.63], [4.763, 9.661, 10.725], [9.704, 3.153, 4.597], [3.67, 6.68, 0.391], [0.717, 9.41, 2.893]], "Ta": [[3.924, 6.469, 7.519], [3.235, 8.355, 10.612], [2.196, 8.296, 3.292], [7.787, 3.435, 4.773], [0.631, 10.154, 9.305], [8.397, 5.984, 9.632], [4.552, 10.328, 2.346], [2.926, 5.253, 1.509], [7.303, 6.84, 6.334], [4.48, 10.762, 9.217], [0.182, 6.82, 0.51], [10.073, 2.542, 9.074], [5.422, 7.026, 3.019], [7.904, 8.603, 1.37], [6.955, 1.479, 7.495], [0.604, 0.042, 4.097], [4.166, 9.819, 5.63], [7.939, 10.187, 4.884]]}}, "structure_relaxed_by_dft": {"cubic_cell_side_angstrom": 10.853, "positions_angstrom": {"Al": [[4.404, 2.162, 0.716], [1.514, 7.703, 6.581], [4.746, 2.015, 4.885], [10.05, 7.87, 7.969], [8.152, 10.406, 9.344], [6.429, 4.204, 1.47], [7.296, 1.369, 2.221], [0.079, 6.088, 5.021]], "Ge": [[5.952, 4.352, 9.085], [10.42, 1.207, 1.067], [0.162, 2.964, 5.687], [2.826, 4.402, 4.873], [8.813, 5.613, 2.428]], "O": [[9.687, 7.982, 1.274], [9.9, 10.374, 4.859], [6.216, 0.045, 1.992], [3.93, 7.93, 8.897], [6.015, 9.736, 5.358], [7.864, 2.841, 6.532], [3.64, 0.906, 1.639], [7.098, 5.307, 8.149], [1.295, 7.018, 2.061], [5.499, 1.47, 6.377], [7.487, 6.76, 2.394], [0.423, 1.216, 2.593], [9.445, 5.493, 0.769], [6.241, 2.692, 8.808], [4.409, 5.018, 8.663], [4.185, 8.773, 3.753], [3.709, 3.746, 0.678], [10.004, 5.885, 3.606], [8.166, 8.317, 5.616], [3.286, 2.815, 5.29], [4.357, 0.429, 4.121], [8.616, 1.288, 9.0], [6.432, 10.719, 8.738], [5.816, 8.454, 1.839], [3.946, 10.561, 7.314], [6.741, 4.759, 10.646], [4.295, 1.502, 9.922], [2.207, 9.911, 4.76], [8.753, 1.503, 1.33], [5.254, 5.258, 2.186], [7.846, 4.118, 2.644], [3.478, 6.668, 2.957], [10.821, 10.594, 0.167], [2.552, 10.16, 9.576], [8.078, 9.463, 3.068], [5.69, 7.277, 7.115], [5.935, 3.177, 4.326], [7.567, 7.305, 10.613], [3.025, 9.094, 1.613], [10.588, 6.956, 6.496], [7.892, 9.957, 0.131], [7.655, 1.232, 4.002], [7.882, 5.192, 5.397], [0.433, 0.914, 8.56], [10.683, 3.191, 7.369], [1.277, 8.142, 10.423], [9.142, 4.133, 9.378], [6.089, 6.88, 4.678], [0.983, 1.498, 5.33], [6.055, 2.497, 1.405], [3.313, 8.181, 6.296], [0.043, 2.451, 10.745], [9.55, 9.449, 8.825], [2.488, 4.372, 3.154], [8.038, 0.141, 6.622], [0.782, 8.847, 7.732], [8.407, 7.178, 7.943], [1.04, 4.542, 5.375], [10.19, 6.768, 9.493], [1.451, 7.209, 4.783], [1.311, 5.197, 0.428], [3.838, 5.496, 5.766], [2.077, 6.394, 7.636], [4.733, 9.669, 10.744], [9.695, 3.128, 4.566], [3.674, 6.658, 0.39], [0.69, 9.372, 2.891]], "Ta": [[3.911, 6.472, 7.493], [3.221, 8.335, 10.582], [2.181, 8.251, 3.288], [7.772, 3.396, 4.735], [0.62, 10.125, 9.28], [8.349, 5.969, 9.595], [4.542, 10.281, 2.311], [2.904, 5.227, 1.49], [7.283, 6.799, 6.319], [4.468, 10.716, 9.18], [0.167, 6.794, 0.499], [10.047, 2.546, 9.049], [5.402, 6.992, 3.008], [7.857, 8.583, 1.358], [6.949, 1.479, 7.471], [0.62, 0.045, 4.083], [4.155, 9.782, 5.602], [7.934, 10.134, 4.882]]}}, "run_times": ["melt and quench on the learned potential PET-MAD-S 1.6, 6 runs (98 to 99 atoms): 4,242 to 9,562 s each on 4 vCPUs (AMD EPYC, Intel Xeon).", "r²SCAN+rVV10 relaxation in VASP, 6 runs (98 to 99 atoms): 467 to 1,214 s each on 16 vCPUs (AMD EPYC, Intel Xeon).", "r²SCAN response to a field in VASP, 4 runs (98 to 99 atoms): 1,089 to 2,087 s each on 16 vCPUs (AMD EPYC, Intel Xeon).", "r²SCAN+rVV10 force constants in VASP, 4 runs (98 to 99 atoms): 824 to 1,042 s each on 16 vCPUs (AMD EPYC, Intel Xeon).", "r²SCAN+rVV10 elastic constants in VASP, 6 runs (98 to 99 atoms): 1,402 to 2,928 s each on 16 vCPUs (AMD EPYC, Intel Xeon).", "HSE06 levels in VASP, 4 runs (98 to 99 atoms): 191 to 351 s each on 16 vCPUs (AMD EPYC, Intel Xeon).", "r²SCAN optical spectrum in VASP, 4 runs (98 to 99 atoms): 510 to 850 s each on 16 vCPUs (AMD EPYC, Intel Xeon)."]}